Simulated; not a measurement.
{"film": "Ir", "face": "Ir(100)", "precursor": "Ir(C2H4)2(acac)", "co_reactants": ["O2"], "abbreviations": {"Hacac": "acetylacetone (enol), C5H8O2", "acac": "acetylacetonate, C5H7O2"}, "about": "A calculated cycle of thermal atomic layer deposition (ALD), in growth on one face of the film itself, so it says nothing of nucleation on another material. Its values are calculated, and use a measurement only where they say so. The precursor and the process may never have been tried, and volatility wasn't calculated. * marks an adsorbed species, (g) a gas and (s) a solid. Formulas show which atoms are joined, and no multiple bonds.", "caveat": "In rev-vdW-DF2's tests of this slab with Cl, CO and an adatom, a finer k-mesh than the energies' moved an energy of adsorption by up to 0.009 eV (0.5%), a wider cell (where the site was the same) by 0.02 eV (0.9%), and more held layers by 0.06 eV (3.3%), where the percentages are of those energies' mean size. This face is as it was cut. A real clean Ir(100) takes on a denser, nearly hexagonal top layer, which many adsorbates undo, and which wasn't calculated.", "series": ["Thermal ALD on Ir(100) with O2, in which the metal's precursor changes", "Thermal ALD on Ir(100) from Ir(C2H4)2(acac), in which the co-reactant changes", "Thermal ALD from Ir(C2H4)2(acac) and O2, in which the film or its face changes"], "conditions": "Ir(C2H4)2(acac) at 10 Pa for 2 s, then O2 at 100 Pa for 10 s, each followed by 5 s in vacuum.", "method": {"slab": "The slab was cut from the crystal at rev-vdW-DF2's lattice (a = 3.859 Å), and is 7.7 Å thick, with its lowest 60% of atoms held. In rev-vdW-DF2 its surface energy is 22% above that of the lowest face that was tried, (111).", "dft": "Plane-wave PAW DFT in our DFT code. Each adsorbed fragment and each step was calculated alone on a slab about 11 to 14 Å wide. Learned potentials proposed poses and paths, and rev-vdW-DF2 gave the structures and the adsorbates' harmonic vibrations. r²SCAN+rVV10, optB88-vdW and RPBE are single points on those. optB88-vdW is close kin to rev-vdW-DF2, so their agreement shows little. RPBE has no dispersion, and can leave a molecule unbound on those structures, which acts as a false barrier to its landing, so its kinetics means little for bulky precursors.", "network": "The steps were listed by rule: the loss of each ligand, the scissions of small fragments, chosen transfers of H and of ligands, and the ways to volatile products. A step outside that list may be faster. A metal complex or silane that any of our cycles doses is taken only in the pose in which it lands, even where a step makes it on the face. Some have a form that is lower by 0.2 to about 2 eV, so such a step can be far too slow. A larger ligand breaks down only by the one or two routes that a rough search with the learned potential PET-MAD found easiest, and takes H in one order. That choice matters: for one Ru precursor, adding other cycles' carbon fragments cut the growth 7 to 600 times, and the precursor's own deposition thousands of times.", "rates": "Harmonic transition-state theory, on the adsorbates' own modes less a saddle's lowest, with those under 50 cm⁻¹ raised to that, and ideal gases with their full entropy. There's no tunnelling, and equivalent paths count once. Diffusion and a molecule's landing in its adsorbed state are assumed to have no barrier. An atom joins or leaves a solid, with no barrier, as a bare adatom. On a flat face a lone one usually lies well above the solid, so the last ligand may leave more easily at a real step or island. A metal atom can also do so with one of the face's O, as at a kink, and in a further run with one halogen. Either can give etching, which may or may not be real. Where DFT's layers of a compound film's own elements, or of Al or Zn, gather into islands, atoms also pass straight between those and the solids, which can speed etching as well as growth, though a step's values are a lone adatom's. Other atoms first have to leave theirs.", "simulation": "Our own mean-field rate equations, with 15 sites a nm² and nothing fitted to measurements, ran from the clean face for up to 100 cycles. Residues can go on building up for thousands, so even a growth that isn't marked as still changing may later fall, or stop. By-products never return, one with a metal, Si or B but no C or H leaves no faster than its vapour pressure in that functional allows (where it isn't also a reactant, and the calculated solids and 100 Pa of O2 can make it up; RPBE's is often many powers of ten above the others', and can give false etching), and the face keeps its structure. In a cycle, residues stay on top and block the face, and a solid that their chemical potentials favour is only noted. The precursor was also run by itself, on the steps that all its cycles on this face share, and once more with its metal's carbides, nitrides, oxides and phosphides free to grow and one atomic layer of the film within reach. Any carbon of its own can also become graphite, with no barrier, in a third such run, and in no other. In those three its own O, and its N except on a nitride, are crowded as its other fragments are. No other solid has a surface of its own, so the model can miss the growth of an oxide that ends a real window. The cycles ended sooner only where they repeated exactly, or were very slow to integrate. Any others are marked as still changing if their deposit varied by over 5% plus 0.005 atoms a nm² in the last 30, unless they swing. A swing's mean can depend on the time steps. Bare foreign adatoms that are under 1e-20 a site name no solid, unless the face also holds islands of them, or bare carbon chains.", "crowding": "A fragment's binding weakens as in DFT's layers of it, or of one with the same two or more atoms other than H, and steeply beyond the densest, which a small cell can make too sharp for a large ligand. Any other, and NH3, is raised by the layer's spreading pressure times its van der Waals footprint, and if it's volatile by at most its binding. Any attraction in DFT's layers is left out, unless single atoms gather into islands. A gas with a calculated vapour pressure counts as volatile above 1e-4 Pa, a sharp switch that can itself start or stop the growth. Only this cycle's own layers lend their curves, so another cycle on this face may crowd the same fragment differently. A molecule that may lie on top of the layer takes almost no room, so one that evaporates slowly can pile up past a layer. A metal complex's saddle is raised as its reactants are, and any other by the mean of its two sides. There are no hydrogen bonds between unlike species, so NH3 and H2O are hindered too much. In 5678 of our rev-vdW-DF2 calculations of a fragment or a saddle in a layer of another, made after this rule was chosen, the mean rise was 0.52 eV, and 0.80 eV by this rule, whose mean error was 0.50 eV (77% of the rises' mean size). 40% of those layers were of O, CO, Cl or F, and 75% on pure metals. A full layer can jam, since a step's products need their whole size in it, which can give a false lack of growth. Growth can be very sensitive to those sizes: making one residue 7% smaller cut one cycle's a hundredfold, and giving fragments that differ only in H their own sizes, in place of one, moved some onsets by over 200 K, in several functionals alike. The model also assumes that H crowds only H, that bare metal atoms crowd only each other, that a co-reactant's own O, N, halogen, Si, B, Al or Zn species crowd only each other (but for O beside a halide or oxide precursor), and that all the rest crowd each other. In DFT's layers those groups do crowd each other. The assumption stands in for a real layer's defects and for reactions on top of it, so the groups' amounts can add up to more than a real face holds. One further run has a single group. Where a layer was calculated in two cells, and its lone fragment binds more strongly in the wider one than in the narrower, that gain is left out, as is any smaller repulsion."}, "checks_against_measurements": ["This model missed our pass mark against published processes (70% of each outcome right, and temperatures within 50 K, better than guessing their median and 75% in order). So did an earlier version, whose cases guided its changes. It ran at its own doses, on flat faces, and is fitted to no case, but wasn't built blind to any. Growth counted, self-limited or not, at any temperature that the paper tried, unless one foreign solid stayed favoured. The figures are rev-vdW-DF2's. Its new cases are too few for a pass. Of 6 processes that grew the metal, it grew it in 3, but all of those are just old cases with one more dose. In 6 that grew an oxide or a nitride, it grew no metal, but nothing else either. For 7 precursors, its temperatures of decomposition were a mean 219 K from the published ones (42% of the absolute temperature; +162 K with its sign), or 120 K (23%; +40 K) if their carbon can become graphite, against 85 K for guessing their median. Many of the published ones are only upper bounds, and one is disputed. On the old cases, which are no test of the changes, it grew the metal in 19 of the 24 that did (RPBE in 4, and rev-vdW-DF2 in 2 if every adsorbate crowds every other), and wrongly in 3 of the 11 that didn't. It was off by 78 K (16%; +58 K) in 18 lowest reported temperatures of growth, against 47 K for guessing, and by 267 K (50%; +255 K) in 8 of decomposition, or 126 K (24%; +37 K) with graphite, against 86 K. Temperatures outside 50 to 650 °C count as those ends, and without graphite 9 of the 15 precursors didn't decompose below 650 °C. Most of the processes that grew the metal burn the ligands of Ru, Rh or Ir, and none confirms the model's growth from a chloride, or of a silicide or an aluminide.", "The model also missed our pass mark on published processes for Co, Cu, Ni, Pt, W and four nitrides, with no silicide or aluminide among them. They were listed beforehand, but the model was then changed after runs on closely related cycles, and a few weren't calculated. In rev-vdW-DF2 it grew the metal in 13 of 15 that did (7 if every adsorbate crowds every other, and 4 in RPBE), though two of those were only a Cu precursor's own decomposition. The count stayed at 13 until more of nitrogen's steps were added, which made it 14, but that came after these results had been seen, so the gain is no test. It grew the metal in just 2 of 12 more that had been set aside as poorer tests. It grew a conducting nitride in 2 of 10 that did, and only from 450 °C. Of 28 that gave an oxide, another nitride or nothing, it wrongly grew the conductor in 11 (4 with that crowding), and nothing in 14. With O₂ or O₃ as the only co-reactant, all 12 processes of Co, Cu, Ni and W really gave oxides, but it gave the metal in 7. It was off by a mean 122 K (23% of the absolute temperature; +89 K with its sign) in 11 lowest reported temperatures of growth, most of all on the nitrides, against 79 K for guessing their median. In 11 temperatures of decomposition, many only bounds and none on Cu or Ni, it was off by 264 K (51%; +264 K), or 135 K (26%; +84 K) with graphite, against 66 K. Those figures count as 650 °C the 2 that didn't grow below that, and the 7 that didn't decompose (1 with graphite).", "Against the tabulated enthalpies of 26 whole reactions of 12 precursors (halides, carbonyls and RuO₄), for each molecule of precursor, the mean absolute error was 1.57 eV (47% of the mean size) in rev-vdW-DF2, 1.59 (47%) in r²SCAN+rVV10, 1.94 (57%) in optB88-vdW and 1.76 (52%) in RPBE. Every one was too far uphill in every method, so the methods' spread doesn't show this error. VASP repeated three of them in all but RPBE, and was a further 0.05 to 0.36 eV uphill (2% to 13% of the error). In rev-vdW-DF2, 93 differences between them of over 0.3 eV (5.1 on average) were 15% off, and 95% had the right sign. So rev-vdW-DF2 missed our pass mark (0.5 eV and 15%). For 3 that burn two precursors' ligands, the mean absolute error was 5.53 eV (8.9% of the mean size) in rev-vdW-DF2, 4.46 (7.1%) in r²SCAN+rVV10, 5.67 (9.1%) in optB88-vdW and 4.88 (7.8%) in RPBE. So rev-vdW-DF2 missed our pass mark (the same).", "Against 15 barriers of small molecules on Ru, Rh, Ir and NiAl, derived from measurements (three are those of functionals that match molecular beams, one of them RPBE), the mean absolute error was 0.41 eV (46% of the mean size) in rev-vdW-DF2, 0.50 (55%) in r²SCAN+rVV10, 0.35 (39%) in optB88-vdW and 0.16 (18%) in RPBE. On average rev-vdW-DF2 put the 7 from the gas 0.56 eV (77%) too low, the 5 splittings on the surface 0.29 eV (31%) too low and the 3 recombinations 0.28 eV (22%) too high. In rev-vdW-DF2, 29 differences between them of over 0.2 eV (0.87 on average) were 58% off, and 86% had the right sign. So rev-vdW-DF2 missed our pass mark (0.2 eV and 25%, with differences under 50% off and 85% right in sign). RPBE met it. Trends between faces are barely tested. No measured case had a halogen, a precursor or a large ligand, or was on Mo or a silicide.", "Against 9 binding energies of H, O and small molecules on Ru, Rh and Ir, derived from measurements, the mean absolute error was 0.33 eV (29% of the mean size) in rev-vdW-DF2, 0.49 (43%) in r²SCAN+rVV10, 0.33 (29%) in optB88-vdW and 0.29 (25%) in RPBE. In rev-vdW-DF2, all of them were too strong. RPBE's error is mostly that of NH₃ and two alkanes, which it binds too weakly or not at all. In rev-vdW-DF2, 7 differences between them of over 0.2 eV (0.61 on average) were 25% off, and 100% had the right sign. So rev-vdW-DF2 missed our pass mark (0.2 eV and 25%, with differences under 50% off and 85% right in sign). Trends between faces are barely tested. No measured case had a halogen, a precursor or a large ligand, or was on Mo or a compound."], "this_network": {"fragments": 93, "steps": {"with a saddle": 161, "with no saddle on their lowest proposed path": 5, "with an estimated top": 2, "dropped, since a fragment of theirs falls apart by itself": 1, "left out for want of a value": 1}, "layers": 12, "left_out": ["C2H5* → CH3* + CH2*"]}, "how_steps_are_given": "Each functional's list is the reaction energy and the barrier (electronic, in eV), and log10 of the rate constant per second at 200, 300 and 400 °C. All are for the bare face, and count from reactants that lie apart, so crowding changes them. A rate is the constant times each reactant's coverage, and a landing's is for one site at its dose's pressure. The bonds and the prefactor are rev-vdW-DF2's, and the prefactor goes with the electronic barrier at 300 °C. The lists of fastest steps rank only scissions, chosen transfers and desorption, and not additions or most other reverse steps, which may be faster.", "cycle": {"simulation": "rev-vdW-DF2's at 200 °C", "outcome": "self-limited growth", "its last cycle's balance for each Ir atom, to two figures, without traces but with side reactions, which an endless supply of gas can make huge": "Ir(C2H4)2(acac)(g) + 11 O2(g) → Ir(s) + 0.2 C2H4(g) + 8.5 CO2(g) + 0.095 CO(g) + 0.31 H2(g) + 6.8 H2O(g)", "route": "One closed route along that cycle's net flows, for one unit of Ir. Others run beside it, so its net reaction needn't be the balance.", "net": {"reaction": "Ir(C2H4)2(acac)(g) + 47/4 O2(g) → Ir(s) + 9 CO2(g) + 15/2 H2O(g)", "electronic energy, and free energy at 200, 300 and 400 °C with each gas at 1 bar, in eV": {"rev-vdW-DF2": [-49.66, -51.67, -52.14, -52.61], "r²SCAN+rVV10": [-49.08, -51.09, -51.56, -52.03], "optB88-vdW": [-49.44, -51.46, -51.92, -52.39], "RPBE": [-48.98, -51.0, -51.46, -51.93]}, "agreement": "The functionals agree on the sign at 300 °C, where they differ by up to 0.68 eV, or 1% of its mean size.", "by_other_methods": {"about": "Enthalpy at 298 K, partly from measurement. The gases and the solid's free atoms are in each method, in Gaussians, with rev-vdW-DF2's vibrations. The atoms condense by their elements' measured enthalpies of sublimation (CRC Handbook, 2000), and a compound forms from its elements in rev-vdW-DF2. It has no spin–orbit coupling, whose lowering of a heavy atom would put deposition further downhill. No rate or simulation uses it. Against the tabulated enthalpies of 12 reductions of gaseous halides and oxides by H₂, the mean absolute error was 0.46 eV (20% of the mean size) in ωB97M-V, 0.55 (23%) in ωB97M(2) and 0.35 (15%) in CCSD(T). So ωB97M-V missed our pass mark (0.5 eV and 15%). On the 26 reactions by which the slabs' methods were checked, the mean absolute error was 0.72 eV (21% of the mean size) in ωB97M-V, 0.85 (25%) in ωB97M(2) and 0.32 (9.4%) in CCSD(T). On the 3 that burn ligands, the mean absolute error was 1.68 eV (2.7% of the mean size) in ωB97M-V, 1.68 (2.7%) in ωB97M(2) and 0.32 (2.1%) in CCSD(T) (on the 1 that gave a value). No scored case had Rh or Ir.", "enthalpy_at_25_°C_eV": {"CCSD(T)": -52.65, "ωB97M-V": -51.82, "ωB97M(2)": -51.44}}}, "doses": [{"dose": "Ir(C2H4)2(acac)", "sum": "Ir(C2H4)2(acac)(g) + 15/2 O* → Ir(s) + CO2(g) + CCO* + 13/2 H2O(g) + 2 CHC* + 2 C*", "steps": [{"step": "Ir(C2H4)2(acac)(g) → Ir(C2H4)2(acac)*", "rev-vdW-DF2": [-3.59, 0.0, 3.6, 3.6, 3.6], "r²SCAN+rVV10": [-4.29, 0.0, 3.6, 3.6, 3.6], "optB88-vdW": [-3.46, 0.0, 3.6, 3.6, 3.6], "RPBE": [-0.67, 0.0, 3.6, 2.8, 1.9]}, {"step": "Ir(C2H4)2(acac)* → Ir(CH2CH)(C2H4)(acac)* + H*, with no saddle by assumption", "note": "Many starts of Ir(C2H4)2(acac)* fell apart as they relaxed on the learned potential PET-MAD, so the simulation lets it split and rejoin with no saddle, beside any path that has one. DFT didn't test that.", "reaction_energy_eV": {"rev-vdW-DF2": -1.26, "r²SCAN+rVV10": -1.39, "optB88-vdW": -1.16, "RPBE": -1.19}}, {"step": "Ir(CH2CH)(C2H4)(acac)* → Ir(CH2CH)(acac)* + C2H4*", "note": "Its top is the highest of several saddles.", "rev-vdW-DF2": [-0.13, 6.9, 7.9, 8.7], "r²SCAN+rVV10": [-0.19, 0.64, 6.2, 7.4, 8.2], "optB88-vdW": [-0.1, 0.53, 7.3, 8.3, 9.0], "RPBE": [-0.11, 0.64, 6.1, 7.3, 8.1], "bonds_at_the_saddle": "Ir–C 2.13 Å", "log10_prefactor": 13.0}, {"step": "Ir(CH2CH)(acac)* → Ir(acac)* + CH2CH*", "rev-vdW-DF2": [-0.27, 0.72, 7.0, 8.3, 9.2], "r²SCAN+rVV10": [-0.29, 0.78, 6.4, 7.8, 8.8], "optB88-vdW": [-0.19, 0.69, 7.3, 8.6, 9.4], "RPBE": [-0.1, 0.55, 8.9, 9.8, 10.5], "bonds_at_the_saddle": "Ir–C 2.45 Å", "log10_prefactor": 14.7}, {"step": "Ir(acac)* → Ir(CH3C(O)CHC(CH2)O)* + H*", "rev-vdW-DF2": [-0.5, 0.59, 7.9, 8.8, 9.4], "r²SCAN+rVV10": [-0.65, 8.1, 9.0, 9.5], "optB88-vdW": [-0.48, 0.68, 7.0, 8.0, 8.7], "RPBE": [-0.4, 0.7, 6.7, 7.8, 8.6], "bonds_at_the_saddle": "C–H 1.44 Å", "log10_prefactor": 14.0}, {"step": "Ir(CH3C(O)CHC(CH2)O)* → Ir* + CH3C(O)CHC(CH2)O*", "rev-vdW-DF2": [0.03, 0.71, 5.3, 6.6, 7.5], "r²SCAN+rVV10": [0.0, 0.73, 5.0, 6.3, 7.3], "optB88-vdW": [0.08, 0.69, 5.4, 6.7, 7.6], "RPBE": [0.24, 0.73, 5.0, 6.3, 7.3], "bonds_at_the_saddle": "Ir–O 3.24 Å", "log10_prefactor": 12.8}, {"step": "CH3C(O)CHC(CH2)O* → CH2C(O)CHC(CH2)O* + H*", "rev-vdW-DF2": [-0.48, 0.58, 8.0, 8.9, 9.6], "r²SCAN+rVV10": [-0.62, 0.52, 8.6, 9.4, 10.0], "optB88-vdW": [-0.43, 0.65, 7.3, 8.4, 9.1], "RPBE": [-0.36, 0.66, 7.2, 8.2, 9.0], "bonds_at_the_saddle": "C–H 1.30 Å", "log10_prefactor": 14.1}, {"step": "CH2C(O)CHC(CH2)O* → CH2C(O)CHC(CH)O* + H*", "rev-vdW-DF2": [-0.07, 0.61, 7.9, 8.8, 9.5], "r²SCAN+rVV10": [-0.11, 0.63, 7.7, 8.7, 9.4], "optB88-vdW": [0.02, 0.7, 6.9, 8.0, 8.8], "RPBE": [-0.08, 0.6, 8.0, 8.9, 9.5], "bonds_at_the_saddle": "C–H 1.48 Å", "log10_prefactor": 14.2}, {"step": "CH2C(O)CHC(CH)O* → CHC(O)CHC(CH)O* + H*", "rev-vdW-DF2": [-0.12, 0.56, 8.4, 9.2, 9.8], "r²SCAN+rVV10": [-0.15, 0.59, 8.1, 9.0, 9.6], "optB88-vdW": [-0.04, 0.66, 7.4, 8.4, 9.1], "RPBE": [-0.14, 0.55, 8.6, 9.4, 9.9], "bonds_at_the_saddle": "C–H 1.48 Å", "log10_prefactor": 14.2}, {"step": "CHC(O)CHC(CH)O* → CHC(O)CC(CH)O* + H*", "note": "Its lowest proposed path had no saddle. Any further barrier is the height of a pose on that path over the lowest one.", "rev-vdW-DF2": [-0.39, 9.4, 10.3, 10.9], "r²SCAN+rVV10": [-0.35, 0.65, 8.4, 9.5, 10.3], "optB88-vdW": [-0.41, 0.55, 9.5, 10.4, 11.0], "RPBE": [-0.75, 0.19, 13.0, 13.1, 13.1], "log10_prefactor": 15.2}, {"step": "CHC(O)CC(CH)O* → CHC(O)CCO* + CH*", "rev-vdW-DF2": [-0.16, 0.84, 5.0, 6.5, 7.6], "r²SCAN+rVV10": [-0.24, 0.83, 5.1, 6.6, 7.6], "optB88-vdW": [-0.07, 0.82, 5.2, 6.7, 7.7], "RPBE": [-0.16, 0.84, 4.9, 6.5, 7.5], "bonds_at_the_saddle": "C–C 2.19 Å", "log10_prefactor": 13.9}, {"step": "CHC(O)CCO* → CHC(C)O* + CO*", "rev-vdW-DF2": [-0.79, 0.41, 9.1, 9.9, 10.4], "r²SCAN+rVV10": [-0.94, 0.37, 9.5, 10.2, 10.7], "optB88-vdW": [-0.84, 0.41, 9.2, 9.9, 10.4], "RPBE": [-0.95, 0.41, 9.1, 9.8, 10.4], "bonds_at_the_saddle": "C–C 1.88 Å", "log10_prefactor": 13.5}, {"step": "CHC(C)O* → CCO* + CH*", "rev-vdW-DF2": [-1.02, 0.78, 5.9, 7.3, 8.3], "r²SCAN+rVV10": [-1.13, 0.82, 5.5, 7.0, 8.0], "optB88-vdW": [-0.9, 0.75, 6.2, 7.6, 8.5], "RPBE": [-0.99, 0.79, 5.8, 7.2, 8.2], "bonds_at_the_saddle": "C–C 2.17 Å", "log10_prefactor": 14.2}, {"step": "C2H4* → CH2CH* + H*", "rev-vdW-DF2": [-0.41, 0.29, 11.2, 11.4, 11.5], "r²SCAN+rVV10": [0.18, 12.3, 12.3, 12.3], "optB88-vdW": [-0.24, 0.45, 9.4, 10.0, 10.3], "RPBE": [-0.2, 0.47, 9.2, 9.8, 10.2], "bonds_at_the_saddle": "C–H 1.47 Å", "log10_prefactor": 13.9}, {"step": "CH2CH* → C2H2* + H*", "times": "2", "rev-vdW-DF2": [-0.76, 0.27, 10.6, 11.0, 11.4], "r²SCAN+rVV10": [-0.83, 0.22, 11.0, 11.4, 11.7], "optB88-vdW": [-0.77, 0.27, 10.5, 11.0, 11.3], "RPBE": [-0.74, 0.26, 10.6, 11.1, 11.4], "bonds_at_the_saddle": "C–H 1.44 Å", "log10_prefactor": 13.4}, {"step": "C2H2* → CHC* + H*", "times": "2", "rev-vdW-DF2": [0.21, 0.94, 4.5, 6.1, 7.2], "r²SCAN+rVV10": [0.11, 0.92, 4.7, 6.2, 7.3], "optB88-vdW": [0.27, 1.0, 3.9, 5.6, 6.8], "RPBE": [0.26, 0.98, 4.1, 5.7, 6.9], "bonds_at_the_saddle": "C–H 1.47 Å", "log10_prefactor": 14.3}, {"step": "CH* → C* + H*", "times": "2", "rev-vdW-DF2": [0.09, 1.03, 3.5, 5.2, 6.5], "r²SCAN+rVV10": [0.01, 1.06, 3.3, 5.0, 6.3], "optB88-vdW": [0.13, 1.09, 2.9, 4.8, 6.1], "RPBE": [0.14, 1.08, 3.0, 4.8, 6.1], "bonds_at_the_saddle": "C–H 1.46 Å", "log10_prefactor": 14.3}, {"step": "Ir* → Ir(s)", "reaction_energy_eV": {"rev-vdW-DF2": -0.85, "r²SCAN+rVV10": -0.91, "optB88-vdW": -0.74, "RPBE": -0.7}}, {"step": "CO* + O* → CO2*", "rev-vdW-DF2": [0.86, 0.95, 2.3, 4.0, 5.2], "r²SCAN+rVV10": [0.84, 1.04, 1.4, 3.3, 4.6], "optB88-vdW": [0.95, 1.0, 1.4, 3.2, 4.5], "RPBE": [1.14, 1.14, -0.6, 1.6, 3.1], "bonds_at_the_saddle": "C–O 1.71 Å", "log10_prefactor": 12.4}, {"step": "CO2* → CO2(g)", "rev-vdW-DF2": [0.3, 0.3, 13.0, 13.1, 13.1], "r²SCAN+rVV10": [0.59, 0.59, 10.5, 11.6, 12.3], "optB88-vdW": [0.24, 0.24, 13.0, 13.1, 13.1], "RPBE": [-0.64, 0.0, 13.0, 13.1, 13.1], "log10_prefactor": 15.7}, {"step": "H* + O* → OH*", "times": "13", "rev-vdW-DF2": [-0.02, 0.82, 5.0, 6.5, 7.5], "r²SCAN+rVV10": [-0.02, 0.93, 3.8, 5.5, 6.7], "optB88-vdW": [-0.04, 0.86, 4.6, 6.1, 7.2], "RPBE": [-0.07, 0.84, 4.8, 6.2, 7.3], "bonds_at_the_saddle": "O–H 1.40 Å", "log10_prefactor": 13.6}, {"step": "2 OH* → H2O* + O*", "times": "13/2", "rev-vdW-DF2": [0.47, 0.47, 9.8, 10.8, 11.4], "r²SCAN+rVV10": [0.59, 0.59, 8.5, 9.7, 10.6], "optB88-vdW": [0.47, 0.47, 9.8, 10.8, 11.3], "RPBE": [0.35, 0.35, 10.9, 11.2, 11.5], "bonds_at_the_saddle": "O–H 1.22 Å, H–O 1.22 Å", "log10_prefactor": 14.9}, {"step": "H2O* → H2O(g)", "times": "13/2", "rev-vdW-DF2": [0.56, 0.56, 9.5, 10.3, 10.9], "r²SCAN+rVV10": [0.72, 0.72, 7.8, 9.0, 9.7], "optB88-vdW": [0.56, 0.56, 9.5, 10.3, 10.9], "RPBE": [0.14, 0.14, 13.0, 13.1, 13.1], "log10_prefactor": 15.3}]}, {"dose": "O2", "sum": "CCO* + 47/4 O2(g) + 2 CHC* + 2 C* → 8 CO2(g) + H2O(g) + 15/2 O*", "steps": [{"step": "CCO* → CO* + C*", "rev-vdW-DF2": [-0.96, 0.61, 6.7, 7.8, 8.5], "r²SCAN+rVV10": [-1.12, 0.61, 6.7, 7.8, 8.5], "optB88-vdW": [-0.95, 0.65, 6.3, 7.4, 8.2], "RPBE": [-1.0, 0.6, 6.8, 7.8, 8.5], "bonds_at_the_saddle": "C–C 1.79 Å", "log10_prefactor": 13.1}, {"step": "O2(g) → O2*", "times": "47/4", "rev-vdW-DF2": [-2.0, 0.0, 5.2, 5.1, 5.1], "r²SCAN+rVV10": [-1.94, 0.0, 5.2, 5.1, 5.1], "optB88-vdW": [-2.02, 0.0, 5.2, 5.1, 5.1], "RPBE": [-1.32, 0.0, 5.2, 5.1, 5.1]}, {"step": "O2* → 2 O*, with no saddle by assumption", "times": "47/4", "note": "Many starts of O2* fell apart as they relaxed on the learned potential PET-MAD, so the simulation lets it split and rejoin with no saddle, beside any path that has one. DFT didn't test that.", "reaction_energy_eV": {"rev-vdW-DF2": -2.23, "r²SCAN+rVV10": -2.42, "optB88-vdW": -2.26, "RPBE": -2.06}}, {"step": "CHC* + O* → CHCO*", "times": "2", "rev-vdW-DF2": [0.01, 1.58, -3.9, -1.0, 1.1], "r²SCAN+rVV10": [0.12, 1.69, -5.1, -1.9, 0.3], "optB88-vdW": [-0.01, 1.53, -3.4, -0.5, 1.5], "RPBE": [-0.21, 1.57, -3.9, -0.9, 1.1], "bonds_at_the_saddle": "C–O 1.89 Å", "log10_prefactor": 12.9}, {"step": "CHCO* + O* → CHC(O)O*", "times": "2", "note": "Its lowest proposed path had no saddle. Any further barrier is the height of a pose on that path over the lowest one.", "rev-vdW-DF2": [-0.08, 0.49, 8.3, 9.3, 10.1], "r²SCAN+rVV10": [-0.13, 0.49, 8.3, 9.3, 10.1], "optB88-vdW": [-0.1, 0.43, 8.9, 9.8, 10.5], "RPBE": [-0.11, 0.45, 8.7, 9.7, 10.4], "log10_prefactor": 13.6}, {"step": "CHC(O)O* + O* → CC(O)O* + OH*", "times": "2", "rev-vdW-DF2": [0.2, 0.73, 6.4, 7.6, 8.4], "r²SCAN+rVV10": [0.21, 0.77, 6.0, 7.2, 8.0], "optB88-vdW": [0.29, 0.79, 5.8, 7.0, 7.9], "RPBE": [0.06, 0.81, 5.5, 6.8, 7.7], "bonds_at_the_saddle": "C–H 1.38 Å, H–O 1.26 Å", "log10_prefactor": 14.0}, {"step": "CC(O)O* → CO2* + C*", "times": "2", "rev-vdW-DF2": [-0.49, 0.61, 7.7, 8.8, 9.6], "r²SCAN+rVV10": [-0.72, 0.63, 7.5, 8.6, 9.4], "optB88-vdW": [-0.42, 0.59, 7.9, 8.9, 9.7], "RPBE": [-0.15, 0.55, 8.3, 9.3, 10.0], "bonds_at_the_saddle": "C–C 2.05 Å", "log10_prefactor": 14.1}, {"step": "2 OH* → H2O* + O*", "values": "as above"}, {"step": "H2O* → H2O(g)", "values": "as above"}, {"step": "C* + O* → CO*", "times": "5", "rev-vdW-DF2": [-0.7, 1.42, -2.4, 0.2, 2.1], "r²SCAN+rVV10": [-0.64, 1.54, -3.7, -0.9, 1.2], "optB88-vdW": [-0.81, 1.34, -1.6, 0.9, 2.7], "RPBE": [-1.04, 1.44, -2.6, 0.1, 2.0], "bonds_at_the_saddle": "C–O 2.00 Å", "log10_prefactor": 12.7}, {"step": "CO* + O* → CO2*", "times": "6", "values": "as above"}, {"step": "CO2* → CO2(g)", "times": "8", "values": "as above"}]}]}, "competing_reactions": {"fastest_steps_of_each_reactant_and_ligand": {"Ir(C2H4)2(acac)*": [{"step": "Ir(C2H4)2(acac)* → Ir(CH2CH)(C2H4)(acac)* + H*, with no saddle by assumption", "values": "as above"}, {"step": "Ir(C2H4)2(acac)* → Ir(C2H4)(acac)* + C2H4*", "rev-vdW-DF2": [-1.24, 0.16, 11.7, 12.0, 12.2], "r²SCAN+rVV10": [-1.31, 0.19, 11.3, 11.7, 12.0], "optB88-vdW": [-1.21, 0.15, 11.8, 12.1, 12.3], "RPBE": [-1.39, 0.16, 11.7, 12.0, 12.2], "bonds_at_the_saddle": "Ir–C 2.31 Å", "log10_prefactor": 13.4}, {"step": "Ir(C2H4)2(acac)* → Ir(C2H4)2* + acac*", "note": "Its top is the highest of several saddles.", "rev-vdW-DF2": [-1.17, 0.28, 10.8, 11.3, 11.6], "r²SCAN+rVV10": [-1.24, 0.29, 10.7, 11.2, 11.5], "optB88-vdW": [-1.1, 0.28, 10.9, 11.3, 11.7], "RPBE": [-1.34, 0.21, 11.5, 11.9, 12.1], "bonds_at_the_saddle": "Ir–O 2.42 Å", "log10_prefactor": 13.7}, {"step": "Ir(C2H4)2(acac)* → Ir(C2H4)2(acac)(g)", "rev-vdW-DF2": [3.59, 3.59, -18.5, -11.7, -7.1], "r²SCAN+rVV10": [4.29, 4.29, -25.9, -17.9, -12.3], "optB88-vdW": [3.46, 3.46, -17.1, -10.6, -6.1], "RPBE": [0.67, 0.67, 12.6, 13.1, 13.1], "log10_prefactor": 19.8}], "O2*": [{"step": "O2* → 2 O*", "rev-vdW-DF2": [-2.23, 0.08, 12.4, 12.5, 12.6], "r²SCAN+rVV10": [-2.42, 0.14, 11.7, 11.9, 12.1], "optB88-vdW": [-2.26, 0.06, 12.6, 12.7, 12.8], "RPBE": [-2.06, 0.08, 12.3, 12.5, 12.6], "bonds_at_the_saddle": "O–O 1.61 Å", "log10_prefactor": 13.2}, {"step": "O2* → O2(g)", "rev-vdW-DF2": [2.0, 2.0, -4.0, -0.4, 2.1], "r²SCAN+rVV10": [1.94, 1.94, -3.5, 0.0, 2.5], "optB88-vdW": [2.02, 2.02, -4.3, -0.6, 1.9], "RPBE": [1.32, 1.32, 3.2, 5.5, 7.1], "log10_prefactor": 17.1}], "C2H4*": [{"step": "C2H4* → CH2CH* + H*", "values": "as above"}, {"step": "C2H4* + O* → CH2CH* + OH*", "rev-vdW-DF2": [-0.43, 0.93, 3.7, 5.2, 6.3], "r²SCAN+rVV10": [-0.58, 0.89, 4.1, 5.5, 6.5], "optB88-vdW": [-0.28, 1.02, 2.7, 4.4, 5.6], "RPBE": [-0.28, 1.07, 2.2, 4.0, 5.2], "bonds_at_the_saddle": "C–H 1.38 Å, H–O 1.23 Å", "log10_prefactor": 13.4}, {"step": "C2H4* → 2 CH2*", "rev-vdW-DF2": [-0.02, 1.13, 1.7, 3.7, 5.1], "r²SCAN+rVV10": [-0.1, 1.11, 2.0, 3.9, 5.3], "optB88-vdW": [0.02, 1.21, 1.0, 3.1, 4.6], "RPBE": [0.04, 1.25, 0.5, 2.7, 4.2], "bonds_at_the_saddle": "C–C 1.98 Å", "log10_prefactor": 13.7}, {"step": "C2H4* → C2H4(g)", "rev-vdW-DF2": [1.68, 1.68, -0.7, 2.3, 4.4], "r²SCAN+rVV10": [1.92, 1.92, -3.2, 0.2, 2.6], "optB88-vdW": [1.63, 1.63, -0.1, 2.8, 4.8], "RPBE": [0.92, 0.92, 7.4, 9.0, 10.1], "log10_prefactor": 17.1}], "acac*": [{"step": "acac* → CH3C(CH)O* + CH3CO*", "rev-vdW-DF2": [-0.74, 0.41, 9.0, 9.8, 10.3], "r²SCAN+rVV10": [-0.91, 0.4, 9.1, 9.8, 10.4], "optB88-vdW": [-0.71, 0.41, 9.0, 9.7, 10.3], "RPBE": [-0.7, 0.35, 9.7, 10.3, 10.8], "bonds_at_the_saddle": "C–C 1.95 Å", "log10_prefactor": 13.4}, {"step": "acac* → CH3C(O)CHC(CH2)O* + H*", "rev-vdW-DF2": [-0.56, 0.52, 7.8, 8.6, 9.1], "r²SCAN+rVV10": [-0.78, 0.38, 9.3, 9.8, 10.2], "optB88-vdW": [-0.48, 0.62, 6.8, 7.7, 8.4], "RPBE": [-0.16, 0.88, 4.0, 5.4, 6.4], "bonds_at_the_saddle": "C–H 1.34 Å", "log10_prefactor": 13.1}, {"step": "acac* + O* → CH3C(O)CHC(CH2)O* + OH*", "rev-vdW-DF2": [-0.58, 0.87, 4.3, 5.7, 6.7], "r²SCAN+rVV10": [-0.8, 0.94, 3.6, 5.1, 6.2], "optB88-vdW": [-0.51, 0.86, 4.4, 5.8, 6.8], "RPBE": [-0.23, 0.92, 3.8, 5.3, 6.3], "bonds_at_the_saddle": "C–H 1.40 Å, H–O 1.20 Å", "log10_prefactor": 13.4}]}, "the_precursor_alone": {"about": "One dose and purge of the precursor on the clean face at 400 °C, in rev-vdW-DF2's simulation.", "gases_given_off_less_taken_up_per_nm2": {"H2(g)": 8.4, "CO(g)": 1.9, "Ir(C2H4)2(acac)(g)": -1.4, "H2O(g)": 0.4, "C2H4(g)": 0.35, "C2H2(g)": 0.34, "CO2(g)": 0.26}, "left_on_each_nm2": {"C*": 4.3, "CHC*": 1.7, "C2*": 0.75}, "doubt": "For its gases to leave at 400 °C, the model's crowding has to weaken their binding: C2H2's by at least 1.2 eV. On a real face they may stay, or react in another way.", "one_of_its_routes": "Ir(C2H4)2(acac)(g) → Ir(s) + 2 CO(g) + 13/2 H2(g) + 2 CHC* + 3 C*", "steps": [{"step": "Ir(C2H4)2(acac)(g) → Ir(C2H4)2(acac)*", "values": "as above"}, {"step": "Ir(C2H4)2(acac)* → Ir(CH2CH)(C2H4)(acac)* + H*, with no saddle by assumption", "values": "as above"}, {"step": "Ir(CH2CH)(C2H4)(acac)* → Ir(CH2CH)(acac)* + C2H4*", "values": "as above"}, {"step": "Ir(CH2CH)(acac)* → Ir(acac)* + CH2CH*", "values": "as above"}, {"step": "Ir(acac)* → Ir(CH3C(O)CHC(CH2)O)* + H*", "values": "as above"}, {"step": "Ir(CH3C(O)CHC(CH2)O)* → Ir* + CH3C(O)CHC(CH2)O*", "values": "as above"}, {"step": "CH3C(O)CHC(CH2)O* → CH2C(O)CHC(CH2)O* + H*", "values": "as above"}, {"step": "CH2C(O)CHC(CH2)O* → CH2C(O)CHC(CH)O* + H*", "values": "as above"}, {"step": "CH2C(O)CHC(CH)O* → CHC(O)CHC(CH)O* + H*", "values": "as above"}, {"step": "CHC(O)CHC(CH)O* → CHC(O)CC(CH)O* + H*", "values": "as above"}, {"step": "CHC(O)CC(CH)O* → CHC(O)CCO* + CH*", "values": "as above"}, {"step": "CHC(O)CCO* → CHC(C)O* + CO*", "values": "as above"}, {"step": "CHC(C)O* → CCO* + CH*", "values": "as above"}, {"step": "C2H4* → CH2CH* + H*", "values": "as above"}, {"step": "CH2CH* → C2H2* + H*", "times": "2", "values": "as above"}, {"step": "CCO* → CO* + C*", "values": "as above"}, {"step": "C2H2* → CHC* + H*", "times": "2", "values": "as above"}, {"step": "CO* → CO(g)", "times": "2", "rev-vdW-DF2": [2.24, 2.24, -7.5, -3.5, -0.7], "r²SCAN+rVV10": [2.48, 2.48, -10.0, -5.6, -2.5], "optB88-vdW": [2.2, 2.2, -7.1, -3.2, -0.4], "RPBE": [1.87, 1.87, -3.6, -0.3, 2.0], "log10_prefactor": 16.2}, {"step": "CH* → C* + H*", "times": "2", "values": "as above"}, {"step": "2 H* → H2*, with no saddle by assumption", "times": "13/2", "note": "Many starts of H2* fell apart as they relaxed on the learned potential PET-MAD, so the simulation lets it split and rejoin with no saddle, beside any path that has one. DFT didn't test that.", "reaction_energy_eV": {"rev-vdW-DF2": 1.24, "r²SCAN+rVV10": 1.51, "optB88-vdW": 1.13, "RPBE": 1.04}}, {"step": "H2* → H2(g)", "times": "13/2", "rev-vdW-DF2": [0.05, 0.05, 11.7, 11.6, 11.6], "r²SCAN+rVV10": [0.07, 0.07, 11.5, 11.5, 11.4], "optB88-vdW": [0.06, 0.06, 11.5, 11.5, 11.5], "RPBE": [-0.03, 0.0, 12.6, 12.3, 12.2], "log10_prefactor": 12.1}, {"step": "Ir* → Ir(s)", "values": "as above"}]}, "by_thermodynamics": {"about": "Each reactant's most favourable overall reaction by itself or with the film, whatever its rate, among the calculated solids and this network's gases, by rev-vdW-DF2's free energy at 300 °C.", "Ir(C2H4)2(acac)": {"reaction": "Ir(C2H4)2(acac)(g) → Ir(s) + 17/4 C(s) + CO2(g) + 15/4 CH4(g)", "electronic energy, and free energy at 200, 300 and 400 °C with each gas at 1 bar, in eV": {"rev-vdW-DF2": [-4.35, -6.82, -7.28, -7.73], "r²SCAN+rVV10": [-4.37, -6.84, -7.31, -7.76], "optB88-vdW": [-4.28, -6.75, -7.21, -7.66], "RPBE": [-4.21, -6.68, -7.14, -7.59]}, "agreement": "The functionals agree on the sign at 300 °C, where they differ by up to 0.17 eV, or 2% of its mean size."}, "O2": {"reaction": "Ir(s) + O2(g) → IrO2(s)", "electronic energy, and free energy at 200, 300 and 400 °C with each gas at 1 bar, in eV": {"rev-vdW-DF2": [-2.81, -1.81, -1.61, -1.41], "r²SCAN+rVV10": [-2.98, -1.98, -1.78, -1.58], "optB88-vdW": [-3.06, -2.06, -1.87, -1.67], "RPBE": [-1.8, -0.8, -0.61, -0.41]}, "agreement": "The functionals agree on the sign at 300 °C, where they differ by up to 1.26 eV, or 86% of its mean size."}}, "decomposition_in_the_gas": {"method": "Single points in Gaussian bases in our DFT code, on PBE0-D3(BJ) structures, for the single steps that a search with the learned potential OrbMol-v2 found likeliest. Saddles have transition-state theory's rates, and bonds that break without one a ceiling, from rejoining at every collision. The rates are for 10 Pa of the vapour in 100 Pa of N2, and are forward ones alone, so less is lost where the products rejoin. Surfaces, chains and routes of several steps aren't counted, and can be far faster. Against 5 measured rates of silanes' and aluminium alkyls' eliminations at high pressure, the rates were off by a mean factor of 18.1 in ωB97M-V, 19.8 in PBE0-D3(BJ) and 86.0 in r²SCAN-D4. As free-energy barriers, in ωB97M-V, 8 differences between them of over 0.2 eV (0.68 on average) were 29% off, and 100% had the right sign. So ωB97M-V missed our pass mark (tenfold, with differences under 50% off and 85% right in sign). No transition metal's rate was checked, nor the slowing at low pressure. These rates aren't in the simulation.", "Ir(C2H4)2(acac)": {"no_result": "It isn't given here."}, "O2": {"fastest_at_400_°C": "O2 → 2 O", "log10 of a ceiling on the calculated channels' forward rate per second at 200, 300 and 400 °C": {"ωB97M-V": [-48.3, -38.7, -32.0], "PBE0-D3(BJ)": [-49.1, -39.4, -32.5], "r²SCAN-D4": [-51.4, -41.2, -34.1], "ωB97M(2)": [-47.9, -38.4, -31.7], "CCSD(T)": [-45.8, -36.6, -30.2]}}}}, "simulated_growth": {"about": "Simulated every 25 °C. Growth is the metal's atoms a nm² in the last cycle, and counts from 0.15. It's unlimited, as in chemical vapour deposition, if it's over 30 or if a dose of the precursor by itself still deposits over a quarter as much after 200 to 1,900 s of it, on the shared steps, which lack any traps or routes that this cycle's add. That deposit may then still be changing, by tenfold or more. What one reactant deposits otherwise is named at about that share, and etching is a net loss of the metal. Such rates assume an endless supply of gas. Self-limited growth needn't be saturated, since the cycle may clear the residues that stop a reactant by itself. A window is where growth is self-limited, the metal's share of the deposit is within 9 at.% of the film's, the precursor doesn't go on depositing with its residues, and no foreign solid is named. One is named only if it's favoured at the end of every dose (in unlimited growth, of the precursor's), among the elements and the incomplete set of compounds, nearly all binary, that were calculated. The face also has to hold over one atom a nm² of each of its foreign elements, even if only in whole ligands, so a solid may be favoured within a window too. Of several, the one that gains most for each of its atoms is named, though another may be more stable. Where the cycles swing, and no solid passes that test in all of them, one that passes it in over half of them is named. All four functionals put every checked deposition from a halide, a carbonyl or RuO4 too far uphill, by about half of its enthalpy's mean size, so a lack of growth, or etching, may be false even where they agree.", "doubt": "As the precursor lands, a ligand already lets go of much of its hold on the metal, so its binding includes that, and its first barriers aren't those of the whole molecule. Whether a search finds such a form is partly chance, and can make similar precursors' binding differ by over 2 eV. The precursor's carbon has no sink in the model's main runs, so any that stays shuts the face, and limits the growth by assumption. A lack of deposition by the precursor alone, or a window's upper end, is therefore no sign that it's stable. In the other limit, if its carbon can also become graphite with no barrier, which may be too easy, the precursor alone first goes on depositing at 175 °C in rev-vdW-DF2. Only bare C atoms and chains become graphite, so any other fragments can jam the face, and delay that by over 100 K. IrO2 or IrO3 leaves as fast as its vapour pressure in the model allows at 325 to 650 °C in rev-vdW-DF2; 500 to 650 °C in r²SCAN+rVV10; 350 to 650 °C in optB88-vdW. That rate is an upper bound, and the pressure can be several powers of ten off, so any etching, onset or end of growth there is unsure. Up to 400 °C the film is etched as IrO3 in only some functionals (400 °C in rev-vdW-DF2; 50 to 400 °C in RPBE), so that may be their error. At 50 °C that gas's vapour pressure is about 1e-21 Pa in rev-vdW-DF2, 1e-30 Pa in r²SCAN+rVV10, 1e-22 Pa in optB88-vdW and 1e2 Pa in RPBE.", "rev-vdW-DF2": {"outcomes": {"50 to 350 °C": "self-limited growth", "375 °C": "no growth of Ir", "400 to 650 °C": "etching"}, "°C": [100, 150, 200, 250, 300, 350, 400], "Ir in a cycle": [1.8, 1.7, 1.6, 1.6, 1.6, 1.2, -5.1], "Ir from the precursor alone, with no sink for its carbon": [0, 0, 0, 0, 0, 0, 0], "Ir from the precursor alone, if its residues can form solids, and its carbon graphite, with no barrier": [0, 0.046, 5.9, 26, 160, 2000, 14000], "C left in broken ligands by its first dose": [13, 13, 12, 10, 10, 10, 9.3]}, "r²SCAN+rVV10": {"outcomes": {"50 °C": "no growth of Ir, with solid IrO2 favoured", "75 °C": "no growth of Ir, with solid C favoured", "100 to 550 °C": "self-limited growth", "575 to 650 °C": "etching"}, "°C": [100, 150, 200, 250, 300, 350, 400], "Ir in a cycle": [1.6, 1.7, 1.7, 1.6, 1.6, 1.6, 1.6], "Ir from the precursor alone, with no sink for its carbon": [0, 0, 0, 0, 0, 0, 0], "Ir from the precursor alone, if its residues can form solids, and its carbon graphite, with no barrier": [0, 0.044, 0.81, 10, 25, 170, 2200], "C left in broken ligands by its first dose": [14, 14, 14, 12, 10, 10, 10], "at_75_°C_where_the_cycles_give_no_growth": {"left_on_each_nm2": {"O*": 13, "OC(O)CC(O)O*": 2.8, "CHCHO*": 1.4, "CC(O)CC(O)O*": 0.39}}}, "optB88-vdW": {"outcomes": {"50 °C": "no growth of Ir, with solid IrO2 favoured", "75 to 375 °C": "self-limited growth", "400 °C": "no growth of Ir", "425 to 650 °C": "etching"}, "°C": [100, 150, 200, 250, 300, 350, 400], "Ir in a cycle": [2.1, 2.3, 2.1, 2.0, 2.1, 2.0, -0.11], "Ir from the precursor alone, with no sink for its carbon": [0, 0, 0, 0, 0, 0, 0], "Ir from the precursor alone, if its residues can form solids, and its carbon graphite, with no barrier": [0, 0.019, 5.1, 14, 26, 250, 2800], "C left in broken ligands by its first dose": [12, 12, 11, 11, 11, 11, 9.0], "at_50_°C_where_the_cycles_give_no_growth": {"left_on_each_nm2": {"O*": 13, "OC(O)CC(O)O*": 1.8, "CH3C(O)O*": 0.83, "CH3CO*": 0.78}, "most_limiting_step": "OC(O)CC(O)O* → CC(O)O* + CO2*, in the dose and purge of Ir(C2H4)2(acac). Its barrier on the bare face is 1.17 eV. Made ten times faster both ways, it raises the growth a few cycles later from 0.11 to 0.27, the most of 37 tried that pile up no residue. Over the last 20 of 200 more cycles the mean growth is 0.24 with that haste, and 0.12 without."}}, "RPBE": {"outcomes": {"50 to 650 °C": "etching"}, "°C": [100, 150, 200, 250, 300, 350, 400], "Ir in a cycle": [-20000, -13000000, -12000000, -10000000, -8800000, -7600000, -6500000], "Ir from the precursor alone, with no sink for its carbon": [0, 0, 0, 0, 0, 0, 0], "Ir from the precursor alone, if its residues can form solids, and its carbon graphite, with no barrier": [0, 0.02, 0.11, 0.076, 0.051, 0.039, 0.033], "C left in broken ligands by its first dose": [8.3, 7.5, 7.1, 6.2, 5.0, 3.8, 3.6]}, "rev-vdW-DF2, if every adsorbate crowds every other": {"50 to 150 °C": "no growth of Ir, with solid C favoured", "175 to 225 °C": "self-limited growth, with solid C favoured", "250 to 375 °C": "self-limited growth", "400 to 650 °C": "etching"}}, "one_simulated_cycle": {"about": "Cycle 3 of rev-vdW-DF2's simulation at 200 °C, on each nm². Only the largest amounts are given.", "doses": [{"dose": "Ir(C2H4)2(acac)", "gases_given_off_less_taken_up": {"H2O(g)": 9.5, "CO2(g)": 3.1, "Ir(C2H4)2(acac)(g)": -1.6, "H2(g)": 0.51, "C2H4(g)": 0.33, "CO(g)": 0.15}, "left_after_its_purge": {"C*": 3.3, "CHC*": 2.8, "CCO*": 0.78, "H*": 0.071, "CHCCH*": 0.064, "C2H2*": 0.06}}, {"dose": "O2", "gases_given_off_less_taken_up": {"O2(g)": -18, "CO2(g)": 11, "H2O(g)": 1.5}, "left_after_its_purge": {"O*": 13}}]}, "simulated_window_up_to_400_°C": {"rev-vdW-DF2": "50 to 350 °C", "r²SCAN+rVV10": "100 to 400 °C", "optB88-vdW": "75 to 375 °C", "RPBE": "none", "agreement": "The functionals disagree on whether there is one.", "rev-vdW-DF2, if every adsorbate crowds every other": "250 to 375 °C", "rev-vdW-DF2, if the steps whose tops weren't found have no barrier": "50 to 350 °C", "what the precursor's own deposition leaves of each window if its carbon can also become graphite with no barrier": {"rev-vdW-DF2": "50 to 150 °C", "r²SCAN+rVV10": "100 to 175 °C", "optB88-vdW": "75 to 150 °C"}, "caveat": "Within rev-vdW-DF2's window, a long dose of the precursor by itself favours solid C. It might go on decomposing on that solid, which the model can't show, so a real window may end far lower.", "solids_within_a_cycle": "At 200 °C rev-vdW-DF2 favours solid C after Ir(C2H4)2(acac), by 1.00 eV an atom; and IrO2 after O2, by 0.51 eV an atom. The model keeps such atoms on top, for another dose to remove, so a real film may be less pure, or that solid."}}